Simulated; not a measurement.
{"formula": "C6H22B10Ge2", "space_group": "P2/c", "property": "spin–orbit splittings at the band edges", "method": {"name": "r²SCAN with spin–orbit coupling", "program": "dft", "known_error": "In our tests on 11 semiconductors with no atom heavier than tellurium, r²SCAN's split-off energies were typically 5% under the measured ones (in Carrier and Wei, arXiv:cond-mat/0403409), while its gaps are usually too narrow, and its spin splittings have had only one test against measurement (Sakano et al., arXiv:1205.3005)."}, "notes": ["The bands, and so the gap, were made self-consistent with spin–orbit coupling, with no atom moved.", "The crystal has an inversion, which with time reversal keeps every level twofold, so no band's spins are split.", "Coordinates of k are in the reciprocal axes of the conventional cell.", "The remaining notes are on the crystal's structure and ground state.", "In a crystal of molecules, the gap in r²SCAN+rVV10 was typically 35 to 45% narrower than by G₀W₀ in our tests."], "structure": {"cell": {"a": 6.667, "b": 8.567, "c": 13.669, "beta": 112.08}, "sites": [["Ge", "4g", 0.0122, 0.222, 0.3413], ["B", "4g", 0.0084, 0.2249, 0.8164], ["B", "4g", 0.1292, 0.3921, 0.6645], ["B", "4g", 0.1566, 0.3923, 0.8801], ["B", "4g", 0.2287, 0.5051, 0.2857], ["B", "4g", 0.2334, 0.2889, 0.7866], ["C", "4g", 0.0079, 0.4547, 0.3131], ["C", "4g", 0.2423, 0.1635, 0.13], ["C", "4g", 0.2846, 0.1659, 0.4532], ["H", "4g", 0.0144, 0.1079, 0.8642], ["H", "4g", 0.2186, 0.409, 0.6048], ["H", "4g", 0.1975, 0.1452, 0.0455], ["H", "4g", 0.3115, 0.0562, 0.172], ["H", "4g", 0.2655, 0.4098, 0.9707], ["H", "4g", 0.3503, 0.0611, 0.4311], ["H", "4g", 0.2577, 0.1437, 0.5258], ["H", "4g", 0.3631, 0.2558, 0.1562], ["H", "4g", 0.3758, 0.4168, 0.3091], ["H", "4g", 0.3994, 0.2194, 0.8128], ["H", "4g", 0.4012, 0.2606, 0.4668]], "relaxed_in": "r²SCAN+rVV10", "starting_structure": "a measured one from the Crystallography Open Database"}, "values": {"r²SCAN_gap_without_the_coupling_eV": 5.14, "r²SCAN_gap_with_the_coupling_eV": 5.14, "valence_top_at": "near k = (0.5, 0.5, −0.04)", "conduction_bottom_at": "near k = (0.46, 0.5, −0.33)", "valence_spin_splitting_meV": 0, "valence_spin_splitting_coefficient_α_eV_Å": 0, "conduction_spin_splitting_meV": 0, "conduction_spin_splitting_coefficient_α_eV_Å": 0}, "ground_state": {"method": "r²SCAN+rVV10", "program": "dft", "energy_above_hull_meV_per_atom": 78, "magnetic_order": "none"}, "notes_on_the_results": {"notes": ["Without the coupling, neither edge is a threefold level that lies clear of the other bands, so no split-off energy is given.", "The remaining notes are on the crystal's structure and ground state.", "Its volume ends 9% smaller than in the measured structure from which it began. The calculation leaves out thermal and zero-point expansion."]}, "run_times": {"this_property": ["r²SCAN single point, 2 runs (80 atoms): 12 s (18 k-points) and 20 s (60 k-points) on 16 vCPUs (Intel Xeon).", "r²SCAN single point with band energies, 3 runs (80 atoms, 18 k-points): from 26 s (bands at 26 k-points) to 52 s (bands at 79 k-points) on 16 vCPUs (Intel Xeon), summing to 1.9 min.", "r²SCAN+SOC single point with band energies (80 atoms, 18 k-points, with a search for the band edges over many further k-points): 36 s on 16 vCPUs (Intel Xeon).", "Together these used 49 vCPU-minutes."]}}